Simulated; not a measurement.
{"formula": "Bi2InNbO7", "space_group": "Imma", "property": "dielectric response", "method": {"name": "r²SCAN perturbation theory, at 0 K", "program": "dft", "known_error": "In our tests of r²SCAN on salts of Pb or Bi, without spin–orbit coupling, no electronic permittivity under 10 was compared with a measurement."}, "notes": ["The indices and the reflectance, at normal incidence, hold well below the gap and above the vibrations, and the polarisability is by Clausius and Mossotti's relation. A single permittivity is a mean over directions, and the single index and the reflectance follow from the mean electronic permittivity. The principal indices are listed lowest first, and the birefringence is their spread.", "Tensors have x along a and y in the plane of a and b, and a Born tensor is that of the atom at its site's listed position, with a row for each direction of the field. An element's sites are numbered in the structure's order.", "The listed frequencies are harmonic, at Γ and transverse, with each degenerate set given once, and a negative one is imaginary. Stability away from Γ wasn't calculated.", "The remaining notes are on the crystal's structure and ground state.", "The gap of an oxide of Zn, Cd, In or tetravalent Sn in r²SCAN is often half the real one.", "With spin–orbit coupling a gap in r²SCAN is usually too narrow, so it needn't be nearer the real one than the gap without."], "values": {"static_permittivity": null, "electronic_permittivity": 6.36, "ionic_permittivity": null, "refractive_index": 2.52, "principal_refractive_indices": [2.48, 2.512, 2.574], "birefringence": 0.094, "reflectance_below_the_gap": 0.187, "electronic_polarisability_Å3_per_formula_unit": 23.2, "static_permittivity_tensor": null, "electronic_permittivity_tensor": [[6.63, 0, 0], [0, 6.31, 0], [0, 0, 6.15]], "born_charges_e": [{"site": "Bi1", "mean": 4.98, "tensor": [[4.81, 0, 0], [0, 5.64, 0.15], [0, 0.44, 4.5]]}, {"site": "Bi2", "mean": 5.1, "tensor": [[4.94, 0, 0.8], [0, 4.97, 0], [0.85, 0, 5.41]]}, {"site": "In", "mean": 3.7, "tensor": [[3.2, 0, -0.09], [0, 3.96, 0], [-0.66, 0, 3.93]]}, {"site": "Nb", "mean": 8.44, "tensor": [[9.5, 0, 0], [0, 8.39, -2.51], [0, -0.62, 7.42]]}, {"site": "O1", "mean": -3.21, "tensor": [[-3.52, 0, 0], [0, -2.92, 0], [0, 0, -3.18]]}, {"site": "O2", "mean": -3.51, "tensor": [[-1.79, 0, 0], [0, -6.51, 0], [0, 0, -2.22]]}, {"site": "O3", "mean": -2.59, "tensor": [[-2.1, 0, 0], [0, -3.0, 0], [0, 0, -2.66]]}, {"site": "O4", "mean": -3.23, "tensor": [[-3.76, 0.09, -1.19], [0.05, -2.63, 0.34], [-1.02, 0.26, -3.3]]}], "infrared_active_frequencies_cm-1": [-143, -141, -140, -97, -65, -61, 22, 62, 66, 83, 92, 116, 116, 123, 138, 141, 147, 175, 190, 195, 196, 200, 230, 249, 250, 263, 284, 300, 355, 380, 477, 482, 500, 548, 605], "permittivity_that_each_adds": null, "other_optical_frequencies_cm-1": [-157, -94, 79, 118, 152, 172, 186, 189, 205, 276, 285, 320, 320, 333, 368, 384, 401, 451, 455, 456, 481, 501, 522, 558, 566, 654, 729, 869], "highest_polar_longitudinal_frequency_cm-1": 706}, "structure": {"cell": {"a": 7.479, "b": 7.578, "c": 10.682}, "sites": [["Bi", "4a", 0, 0, 0], ["Bi", "4c", 0.25, 0.25, 0.25], ["In", "4d", 0.25, 0.25, 0.75], ["Nb", "4b", 0, 0, 0.5], ["O", "4e", 0, 0.25, 0.1295], ["O", "4e", 0, 0.25, 0.4518], ["O", "4e", 0, 0.25, 0.8492], ["O", "16j", 0.1955, 0.0259, 0.6256]], "relaxed_in": "r²SCAN", "starting_structure": "a calculated one from the Materials Project"}, "ground_state": {"method": "r²SCAN", "program": "dft", "energy_above_hull_meV_per_atom": 58, "magnetic_order": "none"}, "notes_on_the_results": {"notes": ["The static permittivity is too unsure to count as a result. A vibration at Γ is imaginary, at 157i cm⁻¹, so in r²SCAN the crystal would distort, unless zero-point motion or heat holds it. The ions' response holds only at a minimum. Moving the atoms along the vibration at 157i cm⁻¹ would lower the space group to I2_12_12_1. From the electrons and the real vibrations alone, the static permittivity would be 34.7 along a, 344 along b and 59.1 along c, with a mean of 146. That leaves out a polar vibration that came out imaginary or at zero, so a real crystal's value may be far higher for a field along that vibration's dipole.", "The lowest optical vibration's kinetic energy is 56% O and 33% Bi, and the highest one's 100% O.", "By site, the lowest vibration's kinetic energy is 56% O4, 17% Bi2 and 16% Bi1.", "The structure's symmetry forbids piezoelectricity."]}, "run_times": {"this_property": ["r²SCAN DFPT Γ-point phonons, permittivity and Born charges with their ground state (22 atoms, 48 k-points, further k-points of its own for the field's response): 53 s on 16 vCPUs (AMD EPYC)."]}}